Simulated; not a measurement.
{"formula": "KPuF4", "space_group": "P4/mmm", "property": "band gap", "method": {"name": "HSE06, without phonons or spin–orbit coupling", "program": "dft", "known_error": "We have no test on such magnets, and in our tests on four magnetic dioxides of actinides HSE06 missed the measured gap by 0.3 eV on average."}, "notes": ["Whether the gap is direct is judged in the zone of the magnetic cell, which is 4 times as large as the crystal's primitive cell and folds its bands.", "HSE06 with spin–orbit coupling isn't set up here for magnets.", "Spin–orbit coupling, which is left out, splits a partly filled f shell, and may change this gap markedly.", "The remaining notes are on the crystal's structure and ground state.", "A partly filled 5f shell has several states in r²SCAN, and a calculation can end in one that is up to 0.1 eV per atom above the lowest, with another gap and another ranking of the magnetic orders.", "r²SCAN puts the filled 5f levels of plutonium too high and the empty ones too low, so the real gap may be much wider than r²SCAN's, as it was by 1.5 to 2 eV in our tests of three dioxides.", "The ground state's two gaps alone don't show whether spin–orbit coupling has inverted the bands.", "r²SCAN can choose the wrong magnetic order, or give one to a crystal that really has none."], "caution": "Some of these results are doubtful; see the notes after them.", "structure": {"cell": {"a": 4.003, "c": 6.185}, "sites": [["K", "1a", 0, 0, 0], ["Pu", "1d", 0.5, 0.5, 0.5], ["F", "4i", 0, 0.5, 0.2858]], "relaxed_in": "r²SCAN", "starting_structure": "a calculated one, made by putting other elements into a structure from the Materials Project or the Crystallography Open Database and relaxing it with the learned potential PET-OMat"}, "values": {"band_gap_eV": 3.63, "gap_type": "indirect, but nearly direct", "least_direct_gap_eV": 3.65, "band_gap_with_spin_orbit_eV": null}, "ground_state": {"method": "r²SCAN", "program": "dft", "energy_above_hull_meV_per_atom": 10, "band_gap_eV": 0.6, "band_gap_with_spin_orbit_eV": 0.18, "magnetic_order": "antiferromagnetic"}, "notes_on_the_results": {"notes": ["HSE06's state is the lower of two that were found with the d or f orbitals filled differently, by 11 meV per atom.", "The remaining notes are on the crystal's structure and ground state.", "The crystal lies 10 meV per atom above another structure of this formula, one built by analogy with a form of KCeF₄, in space group Pnma.", "The ground state's moments on plutonium are the spins alone, without the orbital moments that spin–orbit coupling brings. The real moments on plutonium, and their order, may be quite different, or they may vanish."]}, "run_times": {"this_property": ["HSE06 single point with band energies, 2 runs (24 atoms, 25 k-points, bands at 4 k-points, spin-polarised): 5.2 to 10 min each on 16 vCPUs (Intel Xeon).", "PBEsol+U single point, 2 runs (24 atoms, 9 k-points, spin-polarised): 16 to 19 s each on 4 vCPUs (Intel Xeon).", "PBEsol+U search for the lowest filling of the orbitals (24 atoms, 9 k-points, spin-polarised, light settings): 2.1 min on 4 vCPUs (Intel Xeon).", "Together these used 4.2 vCPU-hours."]}}